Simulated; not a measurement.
{"what": "Modifying a surface, as before an etch: added O, on bare ZrN(100)", "coverage": "24 O atoms in the cell, which is 28.6 per nm², or 3 for each (1×1) cell of the unreconstructed face", "series": "The coverage changes, through 1, 2, 4, 6, 8, 12, 16 and 24 in the cell.", "method": "Plane-wave PAW DFT in our DFT code, with a smooth cutoff centred on 570 eV, a shifted 4×4 mesh, a dipole correction, and Gaussian smearing of 0.2 eV, extrapolated to zero. Slabs and gases were relaxed in r²SCAN+rVV10. RPBE and rev-vdW-DF2 are single points on the r²SCAN+rVV10 structures and lattice, and of those only rev-vdW-DF2 has dispersion. The cell keeps the untreated lattice, so a modified layer can be strained. Energies have no zero-point, thermal or spin–orbit terms, and none is a barrier. Each slab's energy had a search for lower electronic states, spin-polarised ones included. Each gas is the lowest of a few shapes, in each functional's own lowest spin, which needn't be the measured ground state.", "starting_surface": "Zr₃₂N₃₂, over 83.8 Å². The slab was cut from the bulk crystal, with 4 atomic layers. The lowest 2 are held at the bulk's places.", "search": "Basin hopping with short anneals, on the learned potentials PET-MAD-XS and PET-MAD-S (1.6), which have no spin, tried 18,213 structures, with the added atoms on the surface, in its bonds and beneath it. From the lowest, 400 more were tried on another learned potential. The lowest structures on like materials were also tried here, first on a learned potential. The surface's own atoms could move, but none was added or lost. A structure didn't count if a molecule had come off, if two like added atoms had bonded, if one lay among the held atoms, or if it stood over 6 Å above the starting top. DFT calculated 20 of them and relaxed 11, with PET-MAD-S choosing the optimiser's steps. DFT ranked them without spin, apart from the few that had a search for lower states, and then tried 18 of the others again with spin. The lowest in this cell needn't be the real surface's form, nor one that it can reach.", "known_errors": "This surface's values haven't been checked against measurements. On elemental metals, r²SCAN+rVV10 overbound 14 measured adatoms by a mean 12% of their bonds (0.41 eV), and RPBE erred by 5%. Against nine measured enthalpies of reactions among main-group gases, the bare electronic energies were off by a mean 2% (0.16 eV) in r²SCAN+rVV10, 8% in RPBE, 5% in rev-vdW-DF2 and 2% in HSE06. Against four of tungsten's fluorides, which also lack spin–orbit coupling, r²SCAN+rVV10 overbound by a mean 7% (0.9 eV). Removal energies haven't been checked against measurements, and aren't etch rates. They can jump by several eV between coverages, with how well the hole heals. Of about 1,600 whose remaining atoms another calculation also reached, a fifth were over 10% lower with the rest in its lowest known form. RPBE's removal energies can be far below the others'. In one test each on Si, TiN and HfO₂, relaxing the slabs in RPBE at its own volume raised them by 1, 5 and 19% (up to 0.65 eV), which closed under a fifth of that difference. A second search, twice as hard and from another seed, ended over 0.05 eV a cell above or below the first in 3 of 78 plain overlayers, and in 33 of 76 rebuilt layers. Those 33 differed by a median 3% of the mean reaction energy (0.04 eV), and four by over 10%. On the same structures and one k-point, VASP differed from our DFT code by a mean 0.7% in both 173 reaction energies (0.01 eV) and 100 removal energies (0.03 eV). Lower structures can still have been missed. A rebuilt layer's shift of levels depends on the structure that its search ended in, which all the methods share. In 76 such layers a second search moved it by a mean 22% (0.24 eV) in r²SCAN+rVV10, and by up to 2 eV, with a change of sign. It moved 78 plain overlayers' shifts by a mean 4%, and seven of those by 0.05 to 0.5 eV.", "doubts": ["Some of these results are doubtful; see the notes after them."], "lowest_structure_in_r²SCAN+rVV10": "Back bonds broken in the cell: 76. Added atoms that lie beneath a neighbour: 11. Atoms other than H, N, O, S and halogens that lie over 1.2 Å from the starting places that they best match: 12 Zr (up to 5.8 Å; 12 lifted by over 1.5 Å, and at most 5.7). With so many moved, another matching of the atoms could give far fewer broken and new bonds. New bonds among the surface's own atoms: 6 Zr–N and 8 N–N. Formed, and still on the surface: 4 N₃.", "reaction_energies_eV (negative is downhill)": [{"reaction": "1/2 O₂(g) → O(surface)", "mean_from_the_starting_surface": {"r²SCAN+rVV10": -3.38, "RPBE": -2.83, "rev-vdW-DF2": -3.17}, "methods_on_its_sign": "they agree", "mean_from_16_to_24_in_the_cell": {"r²SCAN+rVV10": -2.73, "RPBE": -2.42, "rev-vdW-DF2": -2.69}}, {"reaction": "O(g) → O(surface)", "mean_from_the_starting_surface": {"r²SCAN+rVV10": -6.21, "RPBE": -5.73, "rev-vdW-DF2": -6.25}, "methods_on_its_sign": "they agree"}, {"reaction": "H₂O(g) → O(surface) + H₂(g)", "mean_from_the_starting_surface": {"r²SCAN+rVV10": -0.89, "RPBE": -0.47, "rev-vdW-DF2": -0.75}, "methods_on_its_sign": "they agree"}], "taking_off_an_atom": {"about": "The energy to take one atom of the surface into the gas, alone or with ligands from within 5 Å. PET-MAD-S ranked up to 12 unlike atoms that have enough within that reach, mostly with only their own and the nearest others, and DFT relaxed what the easiest of those left behind. That had no further search, so each value is an upper bound on its reaction's energy in this cell. A lone atom was taken from a modified site. Bonds and moves are net changes, since a like atom can drop into the hole. Only these products were tried.", "from_this_surface": [{"leaves_as": "Zr(g)", "its_unpaired_electrons_in_r²SCAN+rVV10": 4, "energy_eV": {"r²SCAN+rVV10": 15.0, "RPBE": 11.98, "rev-vdW-DF2": 14.68}, "methods_on_the_sign": "they agree", "bonds_cut": {"Zr–O": 6}, "net_bonds_gained_by_the_rest": {"Zr–O": 1, "Zr–N": -7}, "atoms_tried": 8, "largest_move_of_the_rest_Å": 1.55, "doubts": ["Some of these results are doubtful; see the notes after them."], "notes_on_the_results": {"doubts": ["In r²SCAN+rVV10 the program warned of: density in vacuum.", "In RPBE the program warned of: density in vacuum."]}}, {"leaves_as": "ZrO₂(g)", "its_unpaired_electrons_in_r²SCAN+rVV10": 0, "energy_eV": {"r²SCAN+rVV10": 10.62, "RPBE": 7.66, "rev-vdW-DF2": 9.72}, "methods_on_the_sign": "they agree", "bonds_cut": {"Zr–O": 10}, "net_bonds_gained_by_the_rest": {"Zr–O": 3}, "its_ligands": "It had 2 of its 2 ligands, but by the net change it left 1 of those behind, and took 1 from other atoms.", "atoms_tried": 8, "largest_move_of_the_rest_Å": 1.3, "doubts": ["Some of these results are doubtful; see the notes after them."], "notes_on_the_results": {"doubts": ["In r²SCAN+rVV10 the program warned of: density in vacuum.", "In RPBE the program warned of: density in vacuum."]}}, {"leaves_as": "NO(g)", "its_unpaired_electrons_in_r²SCAN+rVV10": 1, "energy_eV": {"r²SCAN+rVV10": 6.13, "RPBE": 4.89, "rev-vdW-DF2": 5.73}, "methods_on_the_sign": "they agree", "bonds_cut": {"Zr–N": 4, "Zr–O": 3}, "net_bonds_gained_by_the_rest": {"Zr–N": 3, "Zr–O": 2}, "its_ligands": "It had none of its 1 ligand, and took 1 from other atoms.", "atoms_tried": 4, "largest_move_of_the_rest_Å": 2.95, "doubts": ["Some of these results are doubtful; see the notes after them."], "notes_on_the_results": {"doubts": ["In r²SCAN+rVV10 the program warned of: density in vacuum.", "In RPBE the program warned of: density in vacuum.", "In rev-vdW-DF2 the program warned of: density in vacuum."]}}], "from_the_starting_surface": [{"leaves_as": "Zr(g)", "its_unpaired_electrons_in_r²SCAN+rVV10": 4, "energy_eV": {"r²SCAN+rVV10": 8.88, "RPBE": 8.31, "rev-vdW-DF2": 9.48}, "methods_on_the_sign": "they agree", "bonds_cut": {"Zr–N": 5}, "atoms_tried": 1, "largest_move_of_the_rest_Å": 0.18}]}, "the_modified_layer": {"about": "All in r²SCAN+rVV10, as means over each group. For the surface's own atoms, two numbers are the values before and after the modification. Bonds are judged by distance. A back bond joins two of the starting surface's atoms, other than H and terminal groups, and counts as broken once it's 25% longer, its N is within 1.2 Å of another, or another atom has gone into it. ICOHP (more negative for a stronger covalent bond, and not a bond energy) and the bond order ICOBI come from our DFT code's own, still provisional projection, and compare only between bonds of the same elements. Bader's charges are left out where their basins are in doubt. Löwdin's depend on the projection, and show only trends.", "added_atoms": [{"atoms": "11 O, bonded to 3 Zr", "height_over_those_Å": 0.41, "Bader_charge_e": -1.35, "Löwdin_charge_e": -0.76, "O–Zr": {"length_Å": 2.143, "range_Å": [2.06, 2.32], "ICOHP_eV": -4.39, "ICOBI": 0.58}}, {"atoms": "6 O, bonded to 3 Zr, with at least one of those over 0.6 Å above it", "height_over_those_Å": -0.64, "Bader_charge_e": -1.3, "Löwdin_charge_e": -0.7, "O–Zr": {"length_Å": 2.105, "range_Å": [2.05, 2.19], "ICOHP_eV": -4.55, "ICOBI": 0.6}}, {"atoms": "5 O, bonded to 4 Zr, with at least one of those over 0.6 Å above it", "height_over_those_Å": -0.08, "Bader_charge_e": -1.38, "Löwdin_charge_e": -0.75, "O–Zr": {"length_Å": 2.213, "range_Å": [2.08, 2.44], "ICOHP_eV": -3.47, "ICOBI": 0.44}}, {"atoms": "2 O, bonded to 2 Zr", "height_over_those_Å": 1.17, "Bader_charge_e": -1.22, "Löwdin_charge_e": -0.65, "O–Zr": {"length_Å": 1.97, "range_Å": [1.93, 2.01], "ICOHP_eV": -6.61, "ICOBI": 0.95}}], "lowest_and_highest_added_atom_over_the_starting_top_Å": [-1.26, 4.44], "mean_distance_to_the_nearest_like_added_atom_Å": {"O": 2.62}, "the_surface's_atoms": [{"atoms": "1 lifted Zr, bonded to 2 O of the added atoms", "rise_Å": 1.84, "Bader_charge_e": [1.91, 2.48], "change_of_Löwdin_charge_e": 0.51, "back_bonds_an_atom": {"before": 6.0, "kept": 2.0, "broken": 4.0, "new": {"N": 1.0}}, "kept_back_bonds": {"to": "N", "length_Å": [2.314, 2.138], "ICOHP_eV": [-3.1, -4.78], "ICOBI": [0.433, 0.66]}}, {"atoms": "3 lifted Zr, bonded to 3 O of the added atoms", "rise_Å": 2.32, "Bader_charge_e": [1.91, 2.48], "change_of_Löwdin_charge_e": 0.52, "back_bonds_an_atom": {"before": 6.0, "kept": 2.0, "broken": 4.0, "new": {"N": 1.0}}, "kept_back_bonds": {"to": "N", "length_Å": [2.315, 2.19], "ICOHP_eV": [-3.09, -4.29], "ICOBI": [0.432, 0.598]}}, {"atoms": "4 Zr, bonded to 5 O of the added atoms", "rise_Å": -0.05, "Bader_charge_e": [1.99, 2.6], "change_of_Löwdin_charge_e": 0.53, "back_bonds_an_atom": {"before": 5.0, "kept": 1.5, "broken": 3.5}, "kept_back_bonds": {"to": "N", "length_Å": [2.251, 2.3], "ICOHP_eV": [-3.76, -3.31], "ICOBI": [0.598, 0.468]}}, {"atoms": "4 lifted Zr, bonded to 5 O of the added atoms", "rise_Å": 2.97, "Bader_charge_e": [1.99, 2.59], "change_of_Löwdin_charge_e": 0.56, "back_bonds_an_atom": {"before": 5.0, "kept": 1.0, "broken": 4.0}, "kept_back_bonds": {"to": "N", "length_Å": [2.294, 2.07], "ICOHP_eV": [-3.58, -5.34], "ICOBI": [0.554, 0.813]}}, {"atoms": "4 lifted Zr, bonded to 6 O of the added atoms", "rise_Å": 5.54, "Bader_charge_e": [1.91, 2.65], "change_of_Löwdin_charge_e": 0.74, "back_bonds_an_atom": {"before": 6.0, "kept": 0.0, "broken": 6.0}}], "broken_back_bonds_in_the_cell": 76}, "levels_eV": {"work_function_before_and_after": {"r²SCAN+rVV10": [2.29, 4.95], "RPBE": [2.13, 4.69], "rev-vdW-DF2": [2.72, 5.12]}, "its_change": {"r²SCAN+rVV10": 2.67, "RPBE": 2.56, "rev-vdW-DF2": 2.4}}, "other_structures": {"others_that_r²SCAN+rVV10_relaxed_to_within_0.01_to_0.2_eV_a_cell": 6}, "structure": {"about": "Relaxed in r²SCAN+rVV10, in Cartesian Å, and without its 32 deepest atoms.", "cell": [[9.154, 0.0, 0.0], [0.0, 9.154, 0.0], [0.0, 0.0, 26.0]], "added": ["O 1.46 1.56 13.36", "O 3.89 8.37 13.31", "O 7.81 3.26 12.90", "O 5.50 5.55 12.82", "O 8.77 6.51 12.62", "O 2.10 4.35 12.49", "O 4.47 2.21 12.47", "O 6.61 9.01 12.46", "O 1.37 8.24 11.81", "O 8.47 1.33 11.24", "O 3.54 6.19 11.20", "O 6.10 3.81 11.01", "O 6.87 6.89 10.88", "O 2.08 2.01 10.86", "O 9.10 4.56 10.86", "O 4.20 8.93 10.75", "O 0.26 2.54 8.82", "O 4.87 7.03 8.82", "O 7.08 4.90 8.81", "O 2.41 0.22 8.67", "O 4.24 1.99 8.03", "O 6.54 8.86 7.94", "O 2.00 4.25 7.94", "O 8.76 6.54 7.66"], "others": ["Zr 2.85 0.57 12.28", "Zr 0.62 2.78 12.11", "Zr 7.37 5.09 12.05", "Zr 5.03 7.52 12.00", "Zr 6.45 1.85 11.89", "Zr 4.12 4.19 11.84", "Zr 8.41 8.38 11.61", "Zr 1.44 6.10 11.61", "N 6.14 1.50 9.84", "N 3.81 3.91 9.80", "N 8.56 8.39 9.57", "N 1.45 6.24 9.56", "Zr 5.68 3.31 8.92", "Zr 2.42 2.44 8.89", "Zr 7.89 1.12 8.88", "Zr 3.30 5.70 8.87", "Zr 7.04 7.04 8.75", "Zr 4.62 0.07 8.69", "Zr 0.06 4.66 8.56", "Zr 1.05 7.86 8.41", "N 7.04 2.49 7.35", "N 2.50 6.93 6.96", "N 4.79 4.74 6.86", "N 0.18 0.32 6.73", "N 5.58 5.60 6.66", "N 1.03 1.15 6.60", "N 1.87 1.95 6.53", "N 6.36 6.45 6.50", "N 4.06 8.61 6.48", "N 8.57 3.97 6.45", "N 7.66 3.09 6.36", "N 3.20 7.74 6.22"]}, "notes_on_the_results": {"doubts": ["In r²SCAN+rVV10 the program warned of: density in vacuum.", "In RPBE the program warned of: density in vacuum.", "In r²SCAN+rVV10 the work function of the slab's held back has moved by -0.37 eV (14%), so the slab is thin for this layer."]}, "run_times": ["r²SCAN+rVV10 relaxation of the starting surface in our DFT code, with other functionals' single points (64 atoms): 1,320 s on 16 vCPUs (AMD EPYC).", "r²SCAN+rVV10 relaxations of a gas in our DFT code, with other functionals' single points, 7 runs (1 to 3 atoms): 29 to 800 s each on 8 vCPUs (AMD EPYC, AMD EPYC 9755, Intel Xeon).", "relaxations with the treatment undone, on the learned potential PET-MAD-S (1.6): 32 s on 32 vCPUs (AMD EPYC 9755).", "r²SCAN+rVV10 relaxations of the surfaces that products leave behind, in our DFT code, with other functionals' single points, 2 runs (63 to 85 atoms): 654 to 2,588 s each on 32 vCPUs (AMD EPYC, Intel Xeon).", "basin hopping on the learned potentials PET-MAD-XS and PET-MAD-S (1.6), 2 runs (88 atoms): 1,489 to 3,070 s each on 16 vCPUs (AMD EPYC, Intel Xeon).", "random changes to structures, with no calculation, 2 runs: 6 to 9 s each on 4 vCPUs (AMD EPYC, Intel Xeon).", "relaxations with a learned potential, and not DFT, 3 runs (88 atoms): 1 to 18 s each on one shared H100.", "r²SCAN+rVV10 relaxations of a coverage's candidates in our DFT code, with other functionals' single points, 2 runs (88 atoms): 3,277 to 4,006 s each on 32 vCPUs (AMD EPYC, AMD EPYC 9755)."]}